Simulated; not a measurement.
{"formula": "LaRhSi3", "space_group": "I4mm", "property": "surface energy and work function", "of": {"face": "(1 0 0)", "termination": "LaRhSi3, with LaRhSi3 at 2.14 Å beneath it as cut"}, "method": {"name": "r²SCAN on a slab", "program": "dft", "known_error": "In our r²SCAN tests, work functions were 0.2 eV too low on average and up to 0.7 (37 faces of 16 crystals), and five elements' mean surface energies within 21% of measurement; compounds' are untested."}, "notes": ["The surface stress is rough: in our test on one face of a metal, it went from 0.8 to 1.9 N/m with the mesh and the thickness.", "The cut breaks 19.0 La–Si (3.14 to 3.35 Å), 9.5 La–Rh (3.38 Å), 4.7 Rh–Si (2.38 Å) and 4.7 Si–Si (2.60 Å) bonds per nm², for the two new faces together.", "The slab is bare and stoichiometric. A learned potential (PET-OMat) chose its cut and starting positions, from which r²SCAN relaxed it. A reconstruction may have been missed, and no other thickness was tried."], "structure": {"cell": {"a": 4.272, "c": 9.866}, "sites": [["La", "2a", 0, 0, 0], ["Rh", "2a", 0, 0, 0.3456], ["Si", "2a", 0, 0, 0.5885], ["Si", "4b", 0, 0.5, 0.2383]], "relaxed_in": "r²SCAN", "starting_structure": "a calculated one from the Materials Project", "slab": {"atoms": 30, "thickness_A": 12.8, "surface_cell": {"a": 4.27, "b": 9.87, "gamma": 90.0}}}, "values": {"surface_energy_J_per_m2": 1.2, "work_function_eV": 3.85, "tensile_surface_stress_averaged_over_directions_N_per_m": 2.2, "outer_atoms_move_out_from_slab_middle_A": {"La": -0.09, "Rh": -0.1, "Si": {"least": -0.1, "greatest": 0.01}}}, "ground_state": {"method": "r²SCAN", "program": "dft", "energy_above_hull_meV_per_atom": 0, "magnetic_order": "none"}, "run_times": {"this_property": ["The learned potential PET-OMat, first guess at the structure, which DFT may not use (5 atoms): 8 s on 4 vCPUs (AMD EPYC).", "The learned potential PET-OMat, screening and relaxations of candidate slabs, 3 runs (at most 112 atoms): from 33 s (1 face) to 1.9 min (12 faces) on 16 vCPUs (AMD EPYC), summing to 3.0 min.", "r²SCAN relaxation in a fixed cell, 4 runs (cell with vacuum): from 15 s (15 atoms, 81 k-points, 5 steps) to 1.8 min (40 atoms, 35 k-points, 6 steps) on 16 vCPUs (AMD EPYC), summing to 3.7 min.", "r²SCAN single point, 5 runs: from 26 s (5 atoms, 2,418 k-points) to 1.7 min (40 atoms, 70 k-points, cell with vacuum) on 16 vCPUs (AMD EPYC), summing to 4.5 min.", "r²SCAN single point, 3 runs: from 25 s (15 atoms, 169 k-points, cell with vacuum) to 48 s (5 atoms, 2,873 k-points) on 4 vCPUs (AMD EPYC), summing to 1.9 min.", "Together these used 3.1 vCPU-hours.", "These runs were for 4 cuts of its faces together."]}}